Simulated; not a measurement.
{"series": "Ions by the loss of X from Si(NiPr2)X3, in the gas", "what_changes": "the ligand X", "about": "These values are gathered from the members' own records, and the series may have further members that aren't given here. A pair of members is compared in the methods that have both. The methods disagree on it if two put it in opposite orders, each by more than any stated margin, and it's otherwise too close to tell if one is within that margin. Signs are counted likewise. A percentage is null where the mean size is within the margin. Agreement between methods doesn't show that they're right.", "quantities": [{"quantity": "the threshold at 0 K of dissociative attachment, with the electron on what is lost, in eV", "methods_and_checks": ["A threshold is the least energy that an electron has to bring for the parts at rest, with no barrier or resonance calculated, and a negative one means that the step gives out energy. Single points in PySCF, in a triple-zeta basis with diffuse functions (quadruple zeta for CCSD(T)), on ωB97X-D3(BJ) structures, with a shared spin–orbit shift and, unless the value is vertical, zero-point energy. A member may never have been made. Each ion has the lowest form that any start reached. Other isomers weren't searched for, and may lie lower. Thresholds of attachment aren't checked against measurements."], "members": [{"member": "e⁻ + SiH3(NiPr2) → SiH2(NiPr2) + H⁻ (X = H)", "ωB97M-V": 3.03, "PBE0-D3(BJ)": 2.97, "r²SCAN-D4": 2.88, "B2GP-PLYP-D3(BJ)": 3.17, "CCSD(T)": 3.06}, {"member": "e⁻ + SiMe3(NiPr2) → SiMe2(NiPr2) + CH3⁻ (X = Me)", "ωB97M-V": 3.89, "PBE0-D3(BJ)": 3.77, "r²SCAN-D4": 3.64, "B2GP-PLYP-D3(BJ)": 3.81}, {"member": "e⁻ + SiF3(NiPr2) → SiF2(NiPr2) + F⁻ (X = F)", "ωB97M-V": 3.71, "PBE0-D3(BJ)": 3.51, "r²SCAN-D4": 3.54, "B2GP-PLYP-D3(BJ)": 3.59}, {"member": "e⁻ + SiCl3(NiPr2) → SiCl2(NiPr2) + Cl⁻ (X = Cl)", "ωB97M-V": 1.26, "PBE0-D3(BJ)": 1.12, "r²SCAN-D4": 1.04, "B2GP-PLYP-D3(BJ)": 1.19}], "agreement": {"margin": 0.05, "all methods": {"on_each_member's_sign": {"agree": 4, "disagree": 0}, "on_each_pair's_order": {"agree": 6, "disagree": 0}}, "PBE0-D3(BJ) against ωB97M-V": {"on_each_member's_sign": {"agree": 4, "disagree": 0}, "on_each_pair's_order": {"agree": 6, "disagree": 0}, "mean_difference": -0.13, "mean_absolute_difference_as_percent_of_the_mean_size": 4.4, "mean_absolute_difference_in_changes_between_members_as_percent_of_their_mean_size": 5.1}, "r²SCAN-D4 against ωB97M-V": {"on_each_member's_sign": {"agree": 4, "disagree": 0}, "on_each_pair's_order": {"agree": 6, "disagree": 0}, "mean_difference": -0.197, "mean_absolute_difference_as_percent_of_the_mean_size": 6.6, "mean_absolute_difference_in_changes_between_members_as_percent_of_their_mean_size": 4.1}, "B2GP-PLYP-D3(BJ) against ωB97M-V": {"on_each_member's_sign": {"agree": 4, "disagree": 0}, "on_each_pair's_order": {"agree": 6, "disagree": 0}, "mean_difference": -0.0325, "mean_absolute_difference_as_percent_of_the_mean_size": 3.4, "mean_absolute_difference_in_changes_between_members_as_percent_of_their_mean_size": 9.2}}}, {"quantity": "the threshold at 0 K of dissociative ionisation, in eV", "methods_and_checks": ["A threshold is the least energy that an electron has to bring for the parts at rest, with no barrier or resonance calculated, and a negative one means that the step gives out energy. Single points in PySCF, in a triple-zeta basis with diffuse functions (quadruple zeta for CCSD(T)), on ωB97X-D3(BJ) structures, with a shared spin–orbit shift and, unless the value is vertical, zero-point energy. A member may never have been made. Each ion has the lowest form that any start reached. Other isomers weren't searched for, and may lie lower. The check that follows covers only the members that are marked as within it. On 16 measured thresholds of dissociative ionisation (of halomethanes, three hydrides and three carbonyls), ωB97M-V is off by a mean of 0.25 eV (2.1%), which passes the limit of 3% that was set beforehand, as do its trends."], "members": [{"member": "e⁻ + SiH3(NiPr2) → SiH2(NiPr2)⁺ + H + 2 e⁻ (X = H)", "ωB97M-V": 9.71, "PBE0-D3(BJ)": 9.64, "r²SCAN-D4": 9.67, "B2GP-PLYP-D3(BJ)": 9.58, "CCSD(T)": 9.74}, {"member": "e⁻ + SiMe3(NiPr2) → SiMe2(NiPr2)⁺ + CH3 + 2 e⁻ (X = Me)", "ωB97M-V": 9.03, "PBE0-D3(BJ)": 8.94, "r²SCAN-D4": 8.8, "B2GP-PLYP-D3(BJ)": 8.89}, {"member": "e⁻ + SiF3(NiPr2) → SiF2(NiPr2)⁺ + F + 2 e⁻ (X = F)", "note": "In ωB97M-V the form found of SiF2(NiPr2)⁺ lies 0.17 eV above SiF2 and NiPr2⁺ (rearranged), so it's at best metastable, and a loose complex of those would be lower.", "ωB97M-V": 13.63, "PBE0-D3(BJ)": 13.45, "r²SCAN-D4": 13.62, "B2GP-PLYP-D3(BJ)": 13.71}, {"member": "e⁻ + SiCl3(NiPr2) → SiCl2(NiPr2)⁺ + Cl + 2 e⁻ (X = Cl)", "ωB97M-V": 11.14, "PBE0-D3(BJ)": 11.08, "r²SCAN-D4": 11.08, "B2GP-PLYP-D3(BJ)": 11.0}], "agreement": {"margin": 0.05, "all methods": {"on_each_member's_sign": {"agree": 4, "disagree": 0}, "on_each_pair's_order": {"agree": 6, "disagree": 0}}, "PBE0-D3(BJ) against ωB97M-V": {"on_each_member's_sign": {"agree": 4, "disagree": 0}, "on_each_pair's_order": {"agree": 6, "disagree": 0}, "mean_difference": -0.1, "mean_absolute_difference_as_percent_of_the_mean_size": 0.9, "mean_absolute_difference_in_changes_between_members_as_percent_of_their_mean_size": 2.5}, "r²SCAN-D4 against ωB97M-V": {"on_each_member's_sign": {"agree": 4, "disagree": 0}, "on_each_pair's_order": {"agree": 6, "disagree": 0}, "mean_difference": -0.085, "mean_absolute_difference_as_percent_of_the_mean_size": 0.8, "mean_absolute_difference_in_changes_between_members_as_percent_of_their_mean_size": 4.5}, "B2GP-PLYP-D3(BJ) against ωB97M-V": {"on_each_member's_sign": {"agree": 4, "disagree": 0}, "on_each_pair's_order": {"agree": 6, "disagree": 0}, "mean_difference": -0.0825, "mean_absolute_difference_as_percent_of_the_mean_size": 1.1, "mean_absolute_difference_in_changes_between_members_as_percent_of_their_mean_size": 4.4}}}, {"quantity": "the threshold at 0 K of dissociative attachment, with the electron on what remains, in eV", "methods_and_checks": ["A threshold is the least energy that an electron has to bring for the parts at rest, with no barrier or resonance calculated, and a negative one means that the step gives out energy. Single points in PySCF, in a triple-zeta basis with diffuse functions (quadruple zeta for CCSD(T)), on ωB97X-D3(BJ) structures, with a shared spin–orbit shift and, unless the value is vertical, zero-point energy. A member may never have been made. Each ion has the lowest form that any start reached. Other isomers weren't searched for, and may lie lower. Thresholds of attachment aren't checked against measurements."], "members": [{"member": "e⁻ + SiH3(NiPr2) → SiH2(NiPr2)⁻ + H (X = H)", "ωB97M-V": 2.63, "PBE0-D3(BJ)": 2.56, "r²SCAN-D4": 2.6, "B2GP-PLYP-D3(BJ)": 2.71, "CCSD(T)": 2.65}, {"member": "e⁻ + SiMe3(NiPr2) → SiMe2(NiPr2)⁻ + CH3 (X = Me)", "ωB97M-V": 2.93, "PBE0-D3(BJ)": 2.88, "r²SCAN-D4": 2.73, "B2GP-PLYP-D3(BJ)": 2.9}, {"member": "e⁻ + SiF3(NiPr2) → SiF2(NiPr2)⁻ + F (X = F)", "ωB97M-V": 5.17, "PBE0-D3(BJ)": 5.12, "r²SCAN-D4": 5.3, "B2GP-PLYP-D3(BJ)": 5.3}, {"member": "e⁻ + SiCl3(NiPr2) → SiCl2(NiPr2)⁻ + Cl (X = Cl)", "ωB97M-V": 2.42, "PBE0-D3(BJ)": 2.47, "r²SCAN-D4": 2.51, "B2GP-PLYP-D3(BJ)": 2.46}], "agreement": {"margin": 0.05, "all methods": {"on_each_member's_sign": {"agree": 4, "disagree": 0}, "on_each_pair's_order": {"agree": 6, "disagree": 0}}, "PBE0-D3(BJ) against ωB97M-V": {"on_each_member's_sign": {"agree": 4, "disagree": 0}, "on_each_pair's_order": {"agree": 6, "disagree": 0}, "mean_difference": -0.03, "mean_absolute_difference_as_percent_of_the_mean_size": 1.7, "mean_absolute_difference_in_changes_between_members_as_percent_of_their_mean_size": 4.2}, "r²SCAN-D4 against ωB97M-V": {"on_each_member's_sign": {"agree": 4, "disagree": 0}, "on_each_pair's_order": {"agree": 6, "disagree": 0}, "mean_difference": -0.0025, "mean_absolute_difference_as_percent_of_the_mean_size": 3.4, "mean_absolute_difference_in_changes_between_members_as_percent_of_their_mean_size": 13.0}, "B2GP-PLYP-D3(BJ) against ωB97M-V": {"on_each_member's_sign": {"agree": 4, "disagree": 0}, "on_each_pair's_order": {"agree": 6, "disagree": 0}, "mean_difference": 0.055, "mean_absolute_difference_as_percent_of_the_mean_size": 2.1, "mean_absolute_difference_in_changes_between_members_as_percent_of_their_mean_size": 6.1}}}]}